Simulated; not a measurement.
{"formula": "In3AlSb4", "space_group": "P-43m", "property": "surface energy and band edges", "of": {"face": "(1 0 0)", "termination": "half a plane of In, with 2 Sb at 1.66 Å beneath it as cut"}, "method": {"name": "r²SCAN+rVV10 on a slab, with HSE06 for the band edges that are marked so", "program": "dft", "known_error": "In our tests on ten faces, ionisation energies were on average 0.4 eV off in HSE06 and 0.8 in r²SCAN, and up to 1.1 and 1.7 too low (MgO), and seven faces' affinities 0.3 and 0.4 eV off on average, and up to 0.9 and 1.2; the surface energy is untested."}, "notes": ["The cut leaves half of one plane on each side, and a face that ends in a whole plane can have very different values.", "The cut breaks 9.7 In–Sb (2.82 Å) bonds per nm², for the two new faces together.", "The slab is bare and stoichiometric. A learned potential (PET-OMat) chose its cut and starting positions, from which r²SCAN+rVV10 relaxed it, with its middle held. A reconstruction may have been missed.", "The remaining notes are on the crystal's structure and ground state.", "Without spin–orbit coupling, a narrow gap in r²SCAN+rVV10 of a compound of Sb, Te, Hg or Tl can be too wide as well as too narrow.", "With spin–orbit coupling a gap in r²SCAN+rVV10 is usually too narrow, so it needn't be nearer the real one than the gap without."], "caution": "Some of these results are doubtful; see the notes after them.", "structure": {"cell": {"a": 6.427}, "sites": [["In", "3c", 0, 0.5, 0.5], ["Al", "1a", 0, 0, 0], ["Sb", "4e", 0.2415, 0.2415, 0.2415]], "relaxed_in": "r²SCAN+rVV10", "starting_structure": "an ordered model of a disordered alloy, made by putting other elements into a structure from the Materials Project or the Crystallography Open Database and relaxing it with the learned potential PET-OMat", "slab": {"atoms": 24, "thickness_A": 19.3, "surface_cell": {"a": 6.43, "b": 6.43, "gamma": 90.0}}}, "values": {"surface_energy_J_per_m2": 0.71, "ionisation_energy_eV": 4.58, "electron_affinity_eV": 3.99, "ionisation_energy_hse06_eV": 4.67, "electron_affinity_hse06_eV": 3.83, "gap_at_face_eV": 0.59, "tensile_surface_stress_averaged_over_directions_N_per_m": 0.5, "outer_atoms_move_out_from_slab_middle_A": {"In": -1.4}}, "ground_state": {"method": "r²SCAN+rVV10", "program": "dft", "energy_above_hull_meV_per_atom": 6, "magnetic_order": "none"}, "notes_on_the_results": {"notes": ["Relaxing moves In atoms by up to 1.4 Å, so the values are of a face that has rearranged, and may no longer end as it was cut.", "The values leave out spin–orbit coupling, which takes the crystal's gap from 0.59 to 0.38 eV, and can move both band edges.", "The remaining notes are on the crystal's structure and ground state.", "Another structure of this formula, one built by analogy with a form of In₃GaSb₄, in space group I-42m, lies 5 meV per atom below the crystal."]}, "run_times": {"this_property": ["The learned potential PET-OMat, first guess at the structure, which DFT may not use (8 atoms): 9 s on 4 vCPUs (AMD EPYC).", "The learned potential PET-OMat, screening and relaxations of candidate slabs, 4 runs (at most 128 atoms): from 39 s (1 face) to 3.3 min (9 faces) on 16 vCPUs, summing to 6.4 min.", "r²SCAN+rVV10 single point, 20 runs: from 15 s (24 atoms, 25 k-points, cell with vacuum) to 7.8 min (96 atoms, 20 k-points, cell with vacuum) on 16 vCPUs (AMD EPYC), summing to 36 min.", "r²SCAN+rVV10 single point, 10 runs: from 11 s (8 atoms, 160 k-points) to 79 s (8 atoms, 828 k-points) on 4 vCPUs (AMD EPYC), summing to 4.4 min.", "r²SCAN+rVV10 relaxation in a fixed cell, 11 runs (cell with vacuum): from 13 s (16 atoms, 16 k-points, 4 steps) to 7.0 min (96 atoms, 9 k-points, 6 steps) on 16 vCPUs, summing to 24 min.", "r²SCAN+rVV10 single point with band energies, 5 runs (cell with vacuum): from 20 s (24 atoms, 25 k-points, bands at 11 k-points) to 10 min (96 atoms, 20 k-points, bands at 14 k-points) on 16 vCPUs (AMD EPYC), summing to 19 min.", "r²SCAN+rVV10 single point with band energies, 2 runs (8 atoms, bands at 1 k-point): 6 s (54 k-points) and 7 s (5×5×5 k-mesh) on 4 vCPUs (AMD EPYC).", "HSE06 single point with band energies (8 atoms, 54 k-points, bands at 2 k-points): 41 s on 16 vCPUs (AMD EPYC).", "HSE06 single point, 3 runs (cell with vacuum): from 3.2 min (16 atoms, 9 k-points) to 26 min (32 atoms, 6 k-points) on 16 vCPUs (AMD EPYC), summing to 37 min.", "HSE06 single point, 2 runs (64 atoms, 4 k-points, cell with vacuum): 38 min to 2.4 h each on 32 vCPUs.", "Together these used 129 vCPU-hours.", "These runs were for 6 cuts of its faces together."]}}